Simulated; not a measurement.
{"formula": "Mg2Ni3IrSi4", "space_group": "P-4m2", "property": "electric field gradients and quadrupole couplings", "method": {"name": "r²SCAN", "program": "our DFT code", "known_error": "These runs use's own PAW data, which differ from the ground state's."}, "notes": ["The gradients are for atoms at rest. Vzz is the tensor's principal value of largest size. A coupling is the size of eQVzz/h, for the isotope's tabulated quadrupole moment Q (Stone, IAEA, INDC(NDS)-0833, 2021). A site's number counts its element's sites in the structure's order.", "Spin–orbit coupling is left out, which can move the gradients at and beside Ir. In our tests it moved some heavy elements' by next to nothing, and Bi's in Bi₂Se₃ by over half."], "caution": "Some of these results are doubtful; see the notes after them.", "structure": {"cell": {"a": 3.743, "c": 10.022}, "sites": [["Mg", "2g", 0, 0.5, 0.255], ["Ni", "1a", 0, 0, 0], ["Ni", "2g", 0, 0.5, 0.6359], ["Ir", "1b", 0.5, 0.5, 0], ["Si", "1c", 0.5, 0.5, 0.5], ["Si", "1d", 0, 0, 0.5], ["Si", "2g", 0, 0.5, 0.8589]], "relaxed_in": "r²SCAN", "starting_structure": "a calculated one from the Alexandria database"}, "values": {"sites": {"Mg": {"Vzz_1e21_V_per_m2": 0.65, "asymmetry": 0.14, "isotope": "25Mg", "quadrupole_coupling_size_MHz": 3.14, "highest_NQR_line_MHz": 0.937}, "Ni1": {"Vzz_1e21_V_per_m2": 0.99, "asymmetry": 0.0, "isotope": "61Ni", "quadrupole_coupling_size_MHz": 3.86, "highest_NQR_line_MHz": 1.93}, "Ni2": {"Vzz_1e21_V_per_m2": -2.34, "asymmetry": 0.58, "isotope": "61Ni", "quadrupole_coupling_size_MHz": 9.15, "highest_NQR_line_MHz": 4.83}, "Ir": {"Vzz_1e21_V_per_m2": 8.44, "asymmetry": 0.0, "Vzz_axis": "along c", "isotope": "191Ir", "quadrupole_coupling_size_MHz": 166, "highest_NQR_line_MHz": 83.2}, "Si1": {"Vzz_1e21_V_per_m2": -2.48, "asymmetry": 0.0}, "Si2": {"Vzz_1e21_V_per_m2": -2.06, "asymmetry": 0.0}, "Si3": {"Vzz_1e21_V_per_m2": -3.42, "asymmetry": 0.81}}}, "ground_state": {"method": "r²SCAN", "program": "our DFT code", "energy_above_hull_meV_per_atom": 54, "magnetic_order": "none"}, "notes_on_the_results": {"notes": ["By Löwdin's projections in our DFT code, Ir's d orbitals hold 8.20 electrons, and dxy + dx²−y² − (dxz + dyz)/2 − dz² is −0.08, with z along the axis of Vzz. These counts move charge from anions to cations, so they compare only between sites with like neighbours, and to about 0.03 electron. A positive imbalance makes Vzz more positive, but uneven p orbitals, which aren't counted, often outweigh it.", "The gradient at Ir is less sure than the known error says.", "The gradient at Ni1 and Ni2 is less sure than the known error says. In our repeats of gradients over 0.3 × 10²¹ V/m² that passed our other checks, our DFT code's and VASP's sizes differed by over a quarter at 17 of 48 sites of Ni, against 4% of the sites of most other elements.", "At Mg, Ni1, Ni2, Si1, Si2 and Si3, a coarser mesh of k-points may change the gradient by up to a quarter, or by 0.04 × 10²¹ V/m² where it is small.", "Where the asymmetry is near 1, Vzz's sign and axis say little."]}, "run_times": {"this_property": ["Our DFT code, r²SCAN single point with electric field gradients (10 atoms, 2,890 k-points): 2.2 min on 4 vCPUs (Intel Xeon).", "Our DFT code, r²SCAN single point with electric field gradients on a coarser k-mesh as a check (10 atoms, 1,296 k-points): 30 s on 4 vCPUs (Intel Xeon).", "Our DFT code, r²SCAN single point (10 atoms, 600 k-points): 36 s on 4 vCPUs (Intel Xeon).", "Together these used 13 vCPU-minutes."]}}